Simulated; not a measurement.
{"formula": "Sr2Ag2Sn", "space_group": "P4/mbm", "property": "Mössbauer parameters", "of": {"nucleus": "119Sn"}, "method": {"name": "r²SCAN", "program": "dft", "known_error": "In our tests its isomer shifts missed 27 measured ones by 0.12 mm/s on average, and its splittings were typically a quarter off, and too large for tin(II)."}, "notes": ["The parameters are for atoms at rest. Velocities are for the γ ray of 23.87 keV. The splitting has the sign of eQVzz, for the excited level's tabulated quadrupole moment Q of −132 mb (Stone, IAEA, INDC(NDS)-0833, 2021).", "The isomer shift is against CaSnO₃ or SnO₂, from the density at the nucleus by a straight line that is fitted to the measured shifts of 27 sites. How well it ranks similar crystals hasn't been tested.", "Spin–orbit coupling is left out, which can move the gradients at and beside Sn. In our tests it moved some heavy elements' by next to nothing, and Bi's in Bi₂Se₃ by over half."], "caution": "The crystal's structure or ground state is in some doubt; see the notes after the results.", "values": {"sites": {"Sn": {"isomer_shift_mm_per_s": 2.11, "quadrupole_splitting_mm_per_s": -0.27, "Vzz_1e21_V_per_m2": 3.3, "asymmetry": 0, "Vzz_axis": "along c"}}}, "structure": {"cell": {"a": 8.042, "c": 4.396}, "sites": [["Sr", "4g", 0.1837, 0.6837, 0], ["Ag", "4h", 0.3802, 0.8802, 0.5], ["Sn", "2b", 0, 0, 0.5]], "relaxed_in": "r²SCAN", "starting_structure": "a calculated one from the Alexandria database"}, "ground_state": {"method": "r²SCAN", "program": "dft", "energy_above_hull_meV_per_atom": 105, "magnetic_order": "none"}, "notes_on_the_results": {"notes": ["At Sn, a coarser mesh of k-points changes the quadrupole splitting by 0.02 mm/s.", "By Löwdin's projections, Sn's valence shell holds 1.46 s and 3.08 p electrons, of which the p orbital along the axis of Vzz holds 0.98 electrons, and the two across it 1.05 each on average. These counts move charge from anions to cations, so they compare only between sites with like neighbours, and to about 0.03 electron. In our tests an imbalance of under 0.2 electron followed the gradient poorly. In a few test crystals an s electron was worth about +3.6 mm/s of shift, and a p electron −0.4.", "The remaining notes are on the crystal's structure and ground state.", "Another structure of this formula, one from OQMD in space group C2/c, lies 95 meV per atom below the crystal."]}, "run_times": {"this_property": ["r²SCAN single point with electric field gradients, 2 runs (10 atoms): 10 s (648 k-points) and 11 s (1,300 k-points) on 16 vCPUs.", "r²SCAN single point (10 atoms, 300 k-points): 31 s on 4 vCPUs (Intel Xeon).", "Together these used 7.7 vCPU-minutes."]}}